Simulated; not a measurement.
{"formula": "La5Ge2Bi", "space_group": "I4/mcm", "property": "plasma frequency and Fermi velocity", "method": {"name": "r²SCAN", "program": "The DFT code and BoltzTraP2 26.3.1", "known_error": "In our tests on 28 metals, its plasma frequencies missed the measured ones by 13% in the median and were mostly too high, most of all in the magnets Fe and FeSn, at 1.7 and 2.6 times the measured."}, "notes": ["BoltzTraP2 interpolated the bands from 728 irreducible k-points. The sums over the Fermi surface are at 300 K, without spin–orbit coupling. The plasma frequency is Drude's, unscreened. All electrons are taken to have one mean free path λ, which isn't calculated. Correlations that make electrons heavier are left out.", "These are the figures of the magnetic order that is given, and can change much with that order.", "The remaining notes are on the crystal's structure and ground state.", "r²SCAN can give a metal moments that are too large, or that the real one lacks, and can choose the wrong order."], "structure": {"cell": {"a": 8.388, "c": 14.485}, "sites": [["La", "4c", 0, 0, 0], ["La", "16l", 0.1545, 0.6545, 0.1393], ["Ge", "8h", 0.3491, 0.8491, 0], ["Bi", "4a", 0, 0, 0.25]], "relaxed_in": "r²SCAN", "starting_structure": "a calculated one from the Alexandria database"}, "values": {"plasma_frequency_eV": 1.49, "rms_fermi_velocity_1e5_m_per_s": 1.87, "resistivity_times_mean_free_path_1e-16_ohm_m2": 45.8, "lowest_plasma_frequency_eV": 1.28, "highest_plasma_frequency_eV": 1.59, "resistivity_times_mean_free_path_along_best_axis_1e-16_ohm_m2": 41.6, "resistivity_times_mean_free_path_along_worst_axis_1e-16_ohm_m2": 57.5, "spin_polarisation_of_current_percent": 28}, "ground_state": {"method": "r²SCAN", "program": "dft", "energy_above_hull_meV_per_atom": 17, "magnetic_order": "ferromagnetic"}, "notes_on_the_results": {"notes": ["The plasma frequency is 1.59 eV in the ab plane and 1.28 along c, with a root mean square of 1.49.", "The resistivity times λ is 41.6 × 10⁻¹⁶ Ω m² in the ab plane and 57.5 along c, with a harmonic mean of 45.8.", "The mean plasma frequency is 1.19 eV for the majority spin and 0.89 eV for the minority spin, which add in squares. In these sums the two spins have 0.58 and 0.19 states per eV and atom, with root-mean-square velocities of 1.73 and 2.24 × 10⁵ m/s. With one relaxation time, the current's spin polarisation is 28%, in favour of the majority spin."]}, "run_times": {"this_property": ["r²SCAN single point with band energies, 10 runs (16 atoms, 200 k-points, spin-polarised): from 37 s (bands at 22 k-points) to 3.6 min (bands at 320 k-points) on 16 vCPUs (AMD EPYC), summing to 22 min.", "BoltzTraP2, band interpolation and Boltzmann transport, 5 runs (16 atoms): from 4 s (21 bands, 22 irreducible k-points) to 9 s (20 bands, 728 irreducible k-points) on 4 vCPUs (AMD EPYC), summing to 25 s.", "Together these used 5.8 vCPU-hours."]}}